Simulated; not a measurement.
{"material": "amorphous SiO₂/largely crystalline HfO₂ with an oxide layer of 75% Ta and 25% Zr", "family": "dipole layers between amorphous silica and largely crystalline hafnia", "design": {"dopant": "Zr", "codopant": "Ta", "share": 75}, "added_cations_1e14_per_cm2": {"Ta": 5.44, "Zr": 1.81}, "method": "Learned potentials made this structure. NEP89 quenched the two films, and PET-MAD relaxed them, and then, with every mass set to 25 u, melted the middle of the stack at 5000 K, held it at 3200 K for 4.5 ps, cooled it to 1400 K in 9 ps and then to 100 K, and relaxed it. r²SCAN at 500 eV (PAW, Γ point, dipole correction) then relaxed it for up to 12 steps, towards 0.12 eV/Å. Atoms tagged 0 stayed where the potentials put them, and those tagged 2 moved as one body. The undoped stacks' and crystalline oxides' values were calculated beforehand in the DFT code, with the same PAW files. A threshold shift is the vacuum step of a blank, which is the same stack with a layer of HfO₂, less this stack's.", "check_against_measurements": "This method missed its check: for six elements, differences between mean shifts were 0.32 V off, where 0.25 was allowed and predicting no change gives 0.44. That supports a large change's direction, and not its size. The other quantities are unchecked. No measured shift was compared for Zr.", "limits": "There is no silicon channel, gate metal or fixed charge, and the layer was put at the interface by hand. The potentials have no explicit long-range electrostatics. PET-MAD's energies favour large dipoles more than r²SCAN's do, so it probably exaggerates differences between layers. The slab's free faces can set its gap. The melt's height is fixed by an assumed volume for each oxide, which the added thickness mostly repeats.", "note": "This is one small glass. Its step scatters from glass to glass by 0.6 to 1.2 V, depending on the layer, so only the mean of many is a prediction. A state's shares are as the DFT code divides it among the atoms, and another division would give other shares.", "zero_of_the_shifts": "The blank only adds HfO₂ to HfO₂, which should shift nothing, yet its vacuum step lies 0.26 ± 0.05 V from that of the stack with no layer, for an unknown cause. So the zero of these shifts is unsure by about that much, and those from the blank were mostly more negative than the measured ones. This layer's mean shift is negative from the blank and positive from the stack with no layer, so the calculation doesn't show which way it moves a threshold.", "threshold_shift_of_all_cells_V": {"mean": -0.092, "standard_error": 0.071, "cells": 126, "mean_from_the_stack_with_no_layer": 0.18}, "r2SCAN": {"vacuum_step_hafnia_less_silica_eV": -2.129, "slab_gap_eV": 3.845, "highest_filled_state_shares": {"O": 0.96, "Si": 0.01, "Hf": 0.01, "Ta": 0.01, "Zr": 0.01}, "lowest_empty_state_shares": {"O": 0.4, "Si": 0.0, "Hf": 0.24, "Ta": 0.34, "Zr": 0.02}, "threshold_shift_V": 0.51, "largest_force_left_eV_per_angstrom": 0.109, "dopants": {"Ta": {"effective_coordination_number": 4.97, "oxygen_bond_angstrom": 1.938, "share_of_its_oxygens_on_Si": 0.31, "share_of_its_oxygens_on_Hf": 0.35}, "Zr": {"effective_coordination_number": 4.56, "oxygen_bond_angstrom": 2.043, "share_of_its_oxygens_on_Si": 0.18, "share_of_its_oxygens_on_Hf": 0.27}}, "Si_O_Si_bridges": 43, "oxygens_on_one_Si": 10, "O_O_bonds": 0}, "structure_from_the_learned_potentials": {"cell_angstrom": [10.5, 10.5, 30.0], "elements": "O O O O O O Si Si O Si Si O Si Si O O O Si O O O O O Si O Si O O O O O O Si O O Si Si Si O Si O O O O Si O O O Si O O Si Si Si O Si O O O Si O Si O O O Si O O O Si O O O Hf O Hf O O Hf O O O O O Hf Hf O O O O O O Hf O Hf O O O O Hf O O O O O O Hf Hf Hf Hf O O Hf O O O Hf Hf O O O Hf O O O Hf Hf Hf O Hf O O O Hf Hf O O Hf O O O O O Hf O O O Ta O O O O O O O O O O O Ta Ta O Ta Ta O O O O Ta Zr Zr", "tags": "010010110101110000001111100001100101110110010101000011100010001111111111211221122212122212112112111122211112121122222122212122222121121112112111111111111111111111111111111", "positions_angstrom": [[6.141, 8.973, 7.599], [9.432, 6.75, 13.937], [9.391, 1.949, 9.359], [10.166, 5.298, 6.553], [1.185, 7.972, 10.196], [6.963, 2.756, 8.712], [8.318, 3.212, 9.488], [10.154, 9.895, 15.388], [1.742, 6.793, 5.781], [4.437, 8.503, 10.691], [8.683, 5.002, 7.159], [8.803, 0.221, 11.458], [7.376, 3.097, 12.464], [1.597, 8.9, 11.491], [5.403, 3.307, 6.754], [3.148, 7.397, 7.958], [1.824, 9.548, 8.282], [3.17, 6.574, 6.553], [3.683, 3.306, 8.732], [4.172, 9.455, 9.349], [5.982, 8.62, 11.282], [8.632, 2.248, 13.037], [8.686, 7.547, 11.583], [3.394, 3.481, 10.365], [4.254, 6.912, 10.406], [0.199, 6.823, 6.304], [8.494, 9.266, 6.875], [4.538, 7.1, 5.825], [6.724, 8.22, 5.304], [3.024, 1.999, 10.926], [0.645, 2.714, 11.796], [7.877, 6.436, 6.938], [0.592, 8.653, 8.869], [2.238, 4.48, 10.977], [10.077, 9.801, 9.353], [9.028, 0.394, 9.858], [9.993, 6.956, 12.447], [5.946, 1.099, 13.863], [7.638, 0.006, 9.114], [7.054, 7.458, 11.807], [4.564, 0.366, 14.068], [3.407, 5.007, 6.805], [8.854, 4.558, 8.733], [0.028, 5.508, 11.891], [5.357, 8.448, 6.242], [7.07, 4.256, 13.559], [4.016, 9.436, 6.584], [9.951, 0.4, 16.663], [8.147, 7.855, 6.093], [7.968, 3.675, 6.474], [6.979, 1.038, 6.766], [7.304, 10.127, 7.587], [1.722, 1.46, 11.778], [5.255, 5.652, 10.242], [6.068, 2.112, 12.577], [4.506, 4.257, 7.721], [0.11, 7.644, 7.706], [5.345, 5.358, 8.634], [6.88, 7.424, 13.445], [3.329, 9.028, 8.033], [9.567, 7.525, 5.325], [6.842, 2.643, 7.102], [7.821, 3.551, 10.987], [9.87, 0.112, 13.955], [3.214, 8.847, 11.73], [8.664, 0.638, 13.021], [4.743, 4.255, 10.901], [2.053, 1.131, 13.292], [6.617, 6.108, 10.999], [1.098, 4.282, 12.159], [0.667, 8.118, 12.586], [1.237, 10.486, 11.24], [10.354, 3.614, 24.694], [3.427, 9.301, 19.322], [1.616, 2.736, 19.021], [10.352, 10.304, 23.169], [5.103, 9.186, 22.881], [6.786, 5.343, 20.97], [5.146, 6.714, 20.554], [5.102, 6.464, 22.682], [5.103, 3.934, 22.872], [6.851, 3.615, 24.692], [1.588, 5.321, 19.169], [8.602, 9.189, 22.876], [5.059, 1.48, 20.622], [6.852, 5.053, 23.162], [10.355, 6.42, 24.634], [10.35, 1.171, 24.646], [3.366, 2.591, 20.785], [1.602, 9.184, 22.877], [10.342, 5.376, 21.028], [3.434, 5.313, 20.952], [1.602, 7.712, 24.266], [3.33, 0.075, 21.05], [3.245, 4.011, 19.181], [8.604, 3.939, 22.88], [10.372, 0.091, 21.008], [1.627, 10.28, 19.107], [6.733, 0.197, 17.456], [6.892, 9.388, 19.298], [5.11, 1.213, 22.685], [8.603, 6.467, 22.679], [3.35, 8.86, 24.696], [6.863, 0.097, 21.013], [0.028, 7.842, 20.47], [5.457, 5.227, 15.835], [6.796, 4.119, 19.181], [1.603, 2.465, 24.27], [8.577, 6.694, 20.508], [5.102, 7.713, 24.269], [2.71, 7.71, 18.187], [6.95, 2.596, 20.467], [10.355, 5.051, 23.163], [3.353, 6.418, 24.638], [1.607, 6.461, 22.68], [10.351, 8.862, 24.693], [3.352, 10.298, 23.168], [10.219, 9.284, 19.092], [6.852, 6.421, 24.637], [6.853, 8.862, 24.694], [8.604, 1.219, 22.685], [1.603, 1.368, 20.556], [1.604, 3.932, 22.876], [8.575, 5.13, 19.128], [3.354, 3.612, 24.693], [3.354, 5.05, 23.163], [8.602, 7.717, 24.264], [5.104, 2.467, 24.267], [3.355, 1.17, 24.637], [8.716, 1.436, 20.568], [1.599, 1.212, 22.688], [8.452, 8.053, 18.991], [4.959, 2.661, 18.815], [6.853, 10.304, 23.17], [10.457, 4.071, 19.312], [10.352, 2.647, 20.823], [5.231, 8.059, 18.81], [8.603, 2.466, 24.271], [3.946, 0.766, 16.828], [0.285, 8.207, 17.545], [6.857, 1.172, 24.645], [0.253, 4.062, 17.13], [8.632, 0.034, 19.155], [1.661, 6.644, 20.622], [3.354, 7.883, 20.748], [6.738, 3.34, 17.302], [3.074, 4.399, 17.186], [5.58, 1.546, 17.186], [6.806, 7.875, 20.824], [8.987, 8.779, 15.557], [1.232, 9.395, 15.389], [3.368, 3.009, 15.062], [1.5, 4.35, 13.746], [1.462, 6.084, 15.811], [1.12, 2.223, 15.799], [8.64, 2.928, 15.603], [6.518, 7.714, 16.303], [8.083, 5.59, 15.856], [5.156, 5.4, 18.891], [6.937, 4.15, 15.474], [1.778, 7.767, 16.449], [3.632, 7.834, 15.858], [1.9, 4.081, 15.698], [9.879, 2.356, 16.762], [5.018, 0.067, 19.204], [6.087, 2.056, 15.272], [7.258, 0.122, 13.702], [9.166, 2.522, 18.566], [7.93, 7.318, 15.03], [2.905, 1.107, 15.003], [4.898, 6.855, 16.98]]}, "structure_after_r2SCAN": {"cell_angstrom": [10.5, 10.5, 30.0], "elements": "O O O O O O Si Si O Si Si O Si Si O O O Si O O O O O Si O Si O O O O O O Si O O Si Si Si O Si O O O O Si O O O Si O O Si Si Si O Si O O O Si O Si O O O Si O O O Si O O O Hf O Hf O O Hf O O O O O Hf Hf O O O O O O Hf O Hf O O O O Hf O O O O O O Hf Hf Hf Hf O O Hf O O O Hf Hf O O O Hf O O O Hf Hf Hf O Hf O O O Hf Hf O O Hf O O O O O Hf O O O Ta O O O O O O O O O O O Ta Ta O Ta Ta O O O O Ta Zr Zr", "tags": "010010110101110000001111100001100101110110010101000011100010001111111111211221122212122212112112111122211112121122222122212122222121121112112111111111111111111111111111111", "positions_angstrom": [[6.141, 8.973, 7.599], [9.518, 6.663, 13.815], [9.391, 1.949, 9.359], [10.166, 5.298, 6.553], [1.213, 7.976, 10.187], [6.963, 2.756, 8.712], [8.328, 3.211, 9.464], [10.38, 9.986, 15.269], [1.742, 6.793, 5.781], [4.478, 8.507, 10.681], [8.683, 5.002, 7.159], [8.841, 0.227, 11.44], [7.459, 3.142, 12.418], [1.647, 8.908, 11.473], [5.403, 3.307, 6.754], [3.148, 7.397, 7.958], [1.824, 9.548, 8.282], [3.17, 6.574, 6.553], [3.683, 3.306, 8.732], [4.172, 9.455, 9.349], [6.034, 8.635, 11.246], [8.732, 2.308, 12.968], [8.754, 7.558, 11.485], [3.46, 3.478, 10.352], [4.288, 6.917, 10.407], [0.199, 6.823, 6.304], [8.494, 9.266, 6.875], [4.538, 7.1, 5.825], [6.724, 8.22, 5.304], [3.103, 1.996, 10.906], [0.712, 2.717, 11.737], [7.877, 6.436, 6.938], [0.592, 8.653, 8.869], [2.303, 4.489, 10.913], [10.077, 9.801, 9.353], [9.033, 0.397, 9.84], [10.058, 6.947, 12.33], [6.079, 1.141, 13.826], [7.638, 0.006, 9.114], [7.123, 7.487, 11.757], [4.705, 0.39, 14.009], [3.407, 5.007, 6.805], [8.854, 4.558, 8.733], [0.091, 5.51, 11.759], [5.357, 8.448, 6.242], [7.178, 4.322, 13.491], [4.016, 9.436, 6.584], [10.185, 0.461, 16.574], [8.147, 7.855, 6.093], [7.968, 3.675, 6.474], [6.979, 1.038, 6.766], [7.304, 10.127, 7.587], [1.793, 1.469, 11.734], [5.29, 5.659, 10.242], [6.176, 2.138, 12.534], [4.506, 4.257, 7.721], [0.11, 7.644, 7.706], [5.345, 5.358, 8.634], [7.023, 7.498, 13.404], [3.329, 9.028, 8.033], [9.567, 7.525, 5.325], [6.842, 2.643, 7.102], [7.863, 3.608, 10.949], [10.026, 0.228, 13.877], [3.258, 8.842, 11.731], [8.773, 0.702, 12.98], [4.802, 4.252, 10.901], [2.167, 1.181, 13.246], [6.654, 6.125, 10.992], [1.153, 4.293, 12.062], [0.71, 8.122, 12.564], [1.292, 10.494, 11.227], [10.65, 3.818, 24.499], [3.741, 9.521, 19.057], [1.896, 2.91, 18.834], [10.649, 10.509, 22.973], [5.399, 9.391, 22.686], [7.06, 5.531, 20.784], [5.43, 6.926, 20.359], [5.398, 6.669, 22.487], [5.4, 4.139, 22.677], [7.147, 3.82, 24.496], [1.852, 5.519, 18.987], [8.899, 9.394, 22.68], [5.326, 1.695, 20.452], [7.149, 5.258, 22.967], [10.651, 6.625, 24.438], [10.647, 1.376, 24.45], [3.622, 2.797, 20.642], [1.898, 9.389, 22.682], [10.624, 5.568, 20.839], [3.718, 5.527, 20.765], [1.898, 7.917, 24.07], [3.658, 0.263, 20.834], [3.511, 4.204, 18.994], [8.9, 4.144, 22.684], [10.67, 0.282, 20.815], [1.927, 10.462, 18.914], [7.033, 0.29, 17.264], [7.21, 9.561, 19.104], [5.407, 1.418, 22.489], [8.899, 6.671, 22.484], [3.646, 9.065, 24.5], [7.14, 0.282, 20.822], [0.32, 8.036, 20.284], [5.654, 5.324, 15.762], [7.074, 4.313, 19.012], [1.899, 2.67, 24.075], [8.88, 6.883, 20.31], [5.398, 7.918, 24.073], [3.15, 7.893, 17.854], [7.224, 2.787, 20.281], [10.651, 5.256, 22.967], [3.65, 6.622, 24.442], [1.903, 6.666, 22.484], [10.647, 9.066, 24.497], [3.649, 10.503, 22.972], [10.528, 9.468, 18.884], [7.148, 6.626, 24.441], [7.149, 9.067, 24.499], [8.9, 1.424, 22.489], [1.896, 1.558, 20.365], [1.901, 4.137, 22.68], [8.852, 5.308, 18.95], [3.65, 3.816, 24.497], [3.65, 5.255, 22.967], [8.898, 7.921, 24.069], [5.4, 2.672, 24.071], [3.652, 1.374, 24.442], [9.003, 1.622, 20.379], [1.895, 1.417, 22.492], [8.767, 8.229, 18.785], [5.174, 2.851, 18.669], [7.149, 10.509, 22.974], [10.731, 4.253, 19.127], [10.646, 2.84, 20.649], [5.527, 8.282, 18.659], [8.899, 2.671, 24.076], [4.149, 0.797, 16.748], [0.688, 8.342, 17.413], [7.153, 1.376, 24.449], [0.473, 4.175, 16.959], [8.929, 0.211, 18.988], [1.944, 6.837, 20.442], [3.606, 8.093, 20.48], [6.982, 3.389, 17.201], [3.298, 4.582, 17.025], [5.792, 1.593, 17.121], [7.122, 8.051, 20.633], [9.318, 8.774, 15.418], [1.49, 9.576, 15.216], [3.538, 3.075, 14.941], [1.576, 4.387, 13.642], [1.691, 6.2, 15.617], [1.332, 2.302, 15.71], [8.843, 2.994, 15.481], [6.758, 7.828, 16.23], [8.263, 5.652, 15.81], [5.433, 5.6, 18.71], [7.109, 4.229, 15.399], [2.083, 7.892, 16.174], [3.891, 7.892, 15.507], [2.098, 4.176, 15.551], [10.09, 2.443, 16.63], [5.335, 0.33, 18.979], [6.223, 2.125, 15.202], [7.4, 0.174, 13.708], [9.413, 2.684, 18.438], [8.137, 7.375, 14.942], [3.058, 1.145, 14.926], [5.088, 7.014, 16.815]]}, "run_times": ["melt and quench of 2 cells with the learned potential PET-MAD, 64 runs (171 atoms): 2,105 to 7,622 s each on 4 vCPUs (AMD EPYC, Intel Xeon).", "r²SCAN relaxation, 127 runs (171 atoms): 131 to 678 s each on 16 vCPUs (AMD EPYC, Intel Xeon).", "HSE06 single point, 4 runs (171 atoms): 549 to 724 s each on 16 vCPUs (AMD EPYC)."]}